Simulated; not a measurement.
{"formula": "Cu3VTe4", "space_group": "P-43m", "property": "point defect", "of": {"defect": "interstitial Cu"}, "method": {"name": "HSE06 supercell at one k-point, with the atoms held where r²SCAN+rVV10 left them after a search in PBEsol, and corrected for its size", "program": "VASP 6.6.1, with our DFT code for the band gap and the permittivities, and pydefect 0.10.1 for the correction", "known_error": "This sort of defect wasn't checked systematically, but donors' levels deeper than 0.1 eV were 0.3 eV from measured ones on average, and anion vacancies' 0.5 eV."}, "notes": ["Charges from +3 to −1 were calculated, in a supercell of 48 atoms whose images lie 10.1 Å apart. There, at one mean-value k-point, away from Γ, VASP relaxed nine defect structures with PBEsol, and then, with r²SCAN+rVV10, the best at each charge that the defect held. A relaxation stops, often at its first step in the second functional, once it is predicted to gain under 4 meV more in the first or 8 meV in the second, and that gain is counted. One that runs out of steps may have up to 50 meV left. The size correction (after Kumagai and Oba) uses a static permittivity of 11.4.", "Each charge's spin was chosen at a k-point that splits degenerate levels, and in PBEsol unless another came close there, so a higher one may be the true one. Only its likeliest places were calculated, so a lower one may have been missed. Only the nearest neighbours are listed, so longer bonds may be left out.", "The remaining notes are on the crystal's structure and ground state.", "r²SCAN+rVV10 puts Cu's and Ag's filled d levels too high, so such a compound's gap is typically 0.6 to 1.1 eV too narrow, and can close."], "caution": "Some of these results are doubtful; see the notes after them.", "values": {"host_band_gap_eV": 1.1, "stable_charges": null, "transition_levels": [{"charges": "+1/0", "above_valence_band_eV": null, "below_conduction_band_eV": null}]}, "structure": {"cell": {"a": 5.846}, "sites": [["Cu", "3c", 0, 0.5, 0.5], ["V", "1b", 0.5, 0.5, 0.5], ["Te", "4e", 0.2467, 0.2467, 0.2467]], "relaxed_in": "r²SCAN+rVV10", "starting_structure": "a calculated one from the Materials Project"}, "ground_state": {"method": "r²SCAN+rVV10", "program": "our DFT code", "energy_above_hull_meV_per_atom": 0, "magnetic_order": "none"}, "notes_on_the_results": {"notes": ["VASP then ran HSE06 on three of the defect's structures and on the perfect cell, with the atoms held. Those are the states that were stable in r²SCAN or might become so, with any other spin that lay lowest in PBEsol but that neither of the two could hold, and the hybrid hasn't tested any other charge. The valence-band top is the perfect cell's highest level, moved by r²SCAN's step from its k-point to the true top, and the gap of 1.1 eV is HSE06's by our DFT code. These values leave out spin–orbit coupling, which narrows the ground state's gap by 0.09 eV.", "As the Fermi level rises through the gap, the defect's charge seems to go from +1 to 0. (+1/0) isn't settled, and came out 0.34 eV above the valence-band top and 0.75 eV below the conduction-band bottom. No negative state was found to be stable in the gap.", "Counting from the valence-band top, the study from r²SCAN+rVV10's energies, in the same gap, has (+1/0) at 0.70 eV.", "At a charge of +1, it has 3 Cu at 2.59 Å, 3 Te at 2.73 to 2.76 Å and 1 V at 2.84 Å. At a charge of 0, with one unpaired electron and 67% of the atoms' spin on six V, it has 3 Cu at 2.60 Å, 4 Te at 2.72 to 3.16 Å and 1 V at 2.85 Å.", "Where Cu has a partly filled d or f shell, its levels are less sure, since its structures and spins come from semilocal functionals, and a hybrid too can misplace such a shell. At a charge of 0 the host's own atoms have taken moments in the hybrid, which the runs without spin lack. That can make it far too stable, so these levels and energies can't be trusted."]}, "run_times": {"this_property": ["Our DFT code, r²SCAN single point, 2 runs (8 atoms): 5 s (54 k-points) and 9 s (256 k-points) on 4 vCPUs (Intel Xeon).", "Our DFT code, r²SCAN single point with band energies (8 atoms, 108 k-points, bands at 51 k-points): 8 s on 16 vCPUs (Intel Xeon).", "Our DFT code, r²SCAN single point with band energies, 2 runs (8 atoms): 7 s (108 k-points, bands at 44 k-points) and 7 s (5×5×5 k-mesh, bands at 4 k-points) on 4 vCPUs.", "Our DFT code, HSE06 single point with band energies (8 atoms, 5×5×5 k-mesh, bands at 4 k-points): 96 s on 16 vCPUs (AMD EPYC).", "Our DFT code, HSE06 single point (8 atoms, 5×5×5 k-mesh): 23 s on 16 vCPUs (AMD EPYC).", "Our DFT code, r²SCAN DFPT Γ-point phonons, permittivity and Born charges with their ground state (8 atoms, 108 k-points, further k-points of its own for the field's response): 1.8 min on 4 vCPUs (Intel Xeon 6975P-C).", "pydefect, finite-size charge corrections, 12 runs: 2 to 3 s each on 4 vCPUs (AMD EPYC), summing to 29 s.", "Its runs, timed or not, include those on the perfect crystal, and the semilocal search for the defect's structures."]}}